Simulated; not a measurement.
{"formula": "RbCrGe2Cl8", "space_group": "P-3", "property": "magnetic ground state among collinear orders", "method": {"name": "r²SCAN+U+rVV10 (U = 1 eV on Cr)", "program": "dft", "known_error": "On oxides and halides with a U in our tests, it told rightly whether a magnet has a net moment or is an antiferromagnet in 158 of 184, missed measured ordered moments by 0.3 μB on average, and gave an order to 10 of 11 that really have none. Its competing phases and elements may have used any of our builds. Put on one zero, their energies agreed within 0.13 meV per atom in nine of ten, but about one magnetic run in fifty ended in another state."}, "notes": ["The moments are spins alone, and a site's is that within a sphere whose radius is about 0.4 of its atom's shortest bond.", "In our tests on five chlorides and bromides, the gap in r²SCAN with a U was up to 1.5 eV too narrow."], "caution": "Some of these results are doubtful; see the notes after them.", "structure": {"cell": {"a": 6.525, "c": 8.274}, "sites": [["Rb", "1a", 0, 0, 0], ["Cr", "1b", 0, 0, 0.5], ["Ge", "2d", "1/3", "2/3", 0.3373], ["Cl", "2d", "1/3", "2/3", 0.0646], ["Cl", "6g", 0.073, 0.3221, 0.6664]], "relaxed_in": "r²SCAN+U+rVV10 (U = 1 eV on Cr)", "starting_structure": "a calculated one from the Alexandria database"}, "values": {"magnetic_order": "ferromagnetic", "kind_of_order_is_decided_in_this_method": false, "net_moment_μB_per_formula_unit": 3.0, "magnetisation_T": 0.11, "site_moments_μB": {"Cr": 2.72}, "list_of_orders": [{"order": "spins opposed in 2/3 of the Cr–Cr pairs at 6.53 Å and none at 8.27 Å", "energy_meV_per_magnetic_atom": -0.1}, {"order": "spins opposed in 2/3 of the Cr–Cr pairs at 6.53 Å and all at 8.27 Å", "energy_meV_per_magnetic_atom": -0.1}, {"order": "parallel spins", "energy_meV_per_magnetic_atom": 0}, {"order": "spins opposed in none of the Cr–Cr pairs at 6.53 Å and all at 8.27 Å", "energy_meV_per_magnetic_atom": 0.0}]}, "ground_state": {"method": "r²SCAN+U+rVV10", "program": "dft", "energy_above_hull_meV_per_atom": 37}, "notes_on_the_results": {"notes": ["By their coarse meshes of k-points, the list's energies can be several meV off.", "The lowest orders that were compared lie within 1 meV per magnetic atom of each other, so in this method the crystal would order only below about 10 K, if at all, unless other pairs of spins couple more strongly.", "The magnetic order is undecided, since the lowest states are too close to rank with confidence. One of them has opposed spins and no net moment, and the values are for another.", "No state is clearly lower than this one, of those found from five collinear starts. The list's distances and energies, per Cr, are from rougher runs with fewer k-points, on the structure relaxed from parallel spins. With the full k-points, and relaxed only where that promised a gain, the best other state lies 0.1 meV per Cr lower. That is so slight that parallel spins are shown by convention. The gap depends on the order: in r²SCAN+U+rVV10 and on the same k-points, another state, with opposed spins and no net moment, has a gap that is 0.11 eV wider. The list leaves out the state without moments, which lies at +3142."]}}